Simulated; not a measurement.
{"formula": "CoRh2Ge4", "space_group": "C2/m", "property": "electric field gradients and quadrupole couplings", "method": {"name": "r²SCAN", "program": "dft", "known_error": "In our tests on 74 crystals, none a known magnet or with a U, 83 quadrupole couplings lay typically 10% from the measured ones, but small ones can be far off, and in four salts with nearly degenerate d orbitals Fe's Mössbauer splittings were mostly 1.6 to 3 times too large."}, "notes": ["The gradients are for atoms at rest. Vzz is the tensor's principal value of largest size. A coupling is the size of eQVzz/h, for the isotope's tabulated quadrupole moment Q (Stone, IAEA, INDC(NDS)-0833, 2021). A site's number counts its element's sites in the structure's order.", "The gradients are those of the magnetic state, whose order, uneven filling of the orbitals or slight distortion can give a site a gradient or an asymmetry that the structure's symmetry forbids. Where it makes a site's atoms differ, the largest is given. An NQR line leaves out the hyperfine field of that order, which would split it.", "The remaining notes are on the crystal's structure and ground state.", "r²SCAN puts the magnetic metals Cr, Fe and Co too low in energy beside many of their compounds, so one that has been made can seem unstable, most of all where that element is among its competing phases."], "caution": "Some of these results are doubtful; see the notes after them.", "structure": {"cell": {"a": 11.916, "b": 3.337, "c": 6.274, "beta": 115.74}, "sites": [["Co", "2a", 0, 0, 0], ["Rh", "4i", 0.2566, 0, 0.3084], ["Ge", "4i", 0.1499, 0, 0.8532], ["Ge", "4i", 0.4095, 0, 0.7135]], "relaxed_in": "r²SCAN", "starting_structure": "a calculated one from the Alexandria database"}, "values": {"sites": {"Co": {"Vzz_1e21_V_per_m2": -1.55, "asymmetry": 0.26, "Vzz_axis": "towards a neighbouring Ge", "isotope": "59Co", "quadrupole_coupling_size_MHz": 15.7, "highest_NQR_line_MHz": 3.34}, "Rh": {"Vzz_1e21_V_per_m2": 5.3, "asymmetry": 0.46}, "Ge1": {"Vzz_1e21_V_per_m2": -16.4, "asymmetry": 0.39, "isotope": "73Ge", "quadrupole_coupling_size_MHz": 77.5, "highest_NQR_line_MHz": 12.8}, "Ge2": {"Vzz_1e21_V_per_m2": 14.3, "asymmetry": 0.96, "isotope": "73Ge", "quadrupole_coupling_size_MHz": 67.8, "highest_NQR_line_MHz": 10.4}}}, "ground_state": {"method": "r²SCAN", "program": "dft", "energy_above_hull_meV_per_atom": 65, "magnetic_order": "antiferromagnetic", "kind_of_order_is_decided_in_this_method": false}, "notes_on_the_results": {"notes": ["By Löwdin's projections, Co's d orbitals hold 8.02 electrons, and dxy + dx²−y² − (dxz + dyz)/2 − dz² is +0.03, with z along the axis of Vzz. These counts move charge from anions to cations, so they compare only between sites with like neighbours, and to about 0.03 electron. A positive imbalance makes Vzz more positive, but uneven p orbitals, which aren't counted, often outweigh it.", "At Rh, Ge1 and Ge2, a coarser mesh of k-points may change the gradient by up to a quarter, or by 0.04 × 10²¹ V/m² where it is small.", "Where the asymmetry is near 1, Vzz's sign and axis say little.", "The remaining notes are on the crystal's structure and ground state.", "The magnetic order is undecided, since the lowest states are too close to rank with confidence. DFT often gives a metal weak moments that the real one lacks, so this one's may not be real."]}, "run_times": {"this_property": ["r²SCAN single point with electric field gradients, 2 runs (14 atoms, spin-polarised): 94 s (432 k-points) and 3.6 min (960 k-points) on 16 vCPUs (AMD EPYC).", "r²SCAN single point (14 atoms, 432 k-points, spin-polarised): 2.2 min on 16 vCPUs (AMD EPYC).", "Together these used 2.0 vCPU-hours."]}}